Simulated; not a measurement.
{"material": "amorphous Si₆₄Al₃₆ oxynitride with 42% N", "family": "silicate glasses and oxynitrides", "design": {"base": "Si", "second": "Al", "second_percent": 36, "third": null, "third_percent": 0, "fourth": null, "fourth_percent": 0, "nitrogen": 42}, "nominal_atomic_percent": {"Al": 14.38, "N": 25.23, "O": 34.84, "Si": 25.56}, "method": "One cell of this glass, which learned potentials quenched from the melt and DFT then relaxed. One cell's values scatter about the glass's. Springs kept the hot anions from pairing. So fast a quench leaves more disorder than a real glass has, and the composition may really crystallise or unmix. VASP then calculated the cells in r²SCAN+rVV10 at one k-point, without spin. A cell counts as relaxed if no force is over 0.15 eV/Å. A learned potential proposes how the ions follow a strain or a field, and directions in which it slides are pinned. That can leave one cell's modulus a fifth too high. The moduli are Voigt's averages, an upper bound. Neighbours are counted within 1.32 times the cation's usual distance to its three nearest anions, and their means are over the cations. The mean bond length averages each kind of bond's median. The formation energy is from the elements' crystals and molecules, whose runs had their own cutoff and k-meshes, with no correction. The electrons' responses are plain r²SCAN's. The spectrum is of independent electrons on a finer mesh, with the empty bands raised by HSE06's shift. Tauc's line is fitted where α is 30,000 to 200,000 per cm, and no gap is given where it ends well below the cells' lowest transitions. The index is at 633 nm, from ε∞ in a finite field, with that spectrum's dispersion.", "check_against_measurements": {"summary": "Against measurements on dense films and bulk glasses of oxides and oxynitrides, this method's mean error, and its root-mean-square error in a change, were: density 1% low and 5% (45 cases); Young's modulus 18% low and 21% (29 cases); index 1% high and 3% (34 cases); dielectric constant κ 3% low and 37% (76 cases); Tauc gap 13% low and 23% (31 cases, and 1 with no value). Over amorphous materials of all sorts, they were 1% high and 2% for 50 bond lengths, and 1% high and 13% for 53 coordination numbers. No formation energy or thermal conductivity was compared.", "properties": {"density": {"bar": "met", "least_change_taken_as_resolved": "12%"}, "Young's modulus": {"bar": "missed, with an error in a change of 21% (23% among films), against a bar of 11% and 64% for predicting no change", "least_change_taken_as_resolved": "26%"}, "refractive index": {"bar": "missed, with an error in a change of 4.1% among films, against a bar of 3.5% and 19% for predicting no change", "least_change_taken_as_resolved": "7%"}, "dielectric constant κ": {"bar": "missed, with an error in a change of 37% (45% among films), against a bar of 15% and 90% for predicting no change", "least_change_taken_as_resolved": "57%"}, "Tauc gap": {"bar": "missed, with an error in a change of 23%, against a bar of 9% and 39% for predicting no change", "least_change_taken_as_resolved": "26%"}, "mean bond length": {"bar": "missed, with an error in a change of 2.7% among films, against a bar of 2% and 22% for predicting no change", "least_change_taken_as_resolved": "4%"}, "mean coordination number": {"bar": "missed, with an error in a change of 13% (15% among films), against a bar of 10% and 69% for predicting no change", "least_change_taken_as_resolved": "17%"}}}, "atoms_in_the_cell": {"Al": 14, "N": 26, "O": 36, "Si": 27}, "density_g_per_cm3": 2.733, "youngs_modulus_gpa": 151.72, "mean_coordination": 4.0, "mean_bond_length_angstrom": 1.729, "formation_energy_ev_per_atom": -2.158, "static_dielectric_constant": 6.553, "refractive_index": 1.743, "tauc_gap_ev": 5.228, "bulk_modulus_gpa": 107.32, "shear_modulus_gpa": 59.998, "electronic_dielectric_constant": 2.978, "hse06_gap_between_levels_at_gamma_ev": 4.446, "failures": [], "structure_from_the_learned_potential": {"cubic_cell_side_angstrom": 10.826, "positions_angstrom": {"Al": [[3.54, 3.217, 10.651], [1.427, 9.603, 0.084], [6.688, 4.843, 7.257], [2.998, 0.702, 8.676], [3.383, 5.938, 9.05], [5.805, 5.808, 3.751], [3.561, 9.166, 6.306], [1.123, 9.915, 7.887], [6.031, 9.219, 4.337], [2.516, 5.017, 4.029], [9.428, 8.534, 7.017], [4.451, 10.449, 10.777], [1.241, 5.578, 7.078], [0.728, 7.317, 9.811]], "N": [[8.491, 6.058, 1.912], [7.294, 2.328, 9.172], [9.665, 1.832, 7.527], [2.724, 5.917, 2.368], [10.555, 9.89, 6.737], [2.651, 3.172, 3.781], [0.29, 2.356, 2.467], [3.359, 5.019, 7.399], [7.396, 3.297, 6.579], [5.334, 2.819, 0.137], [7.695, 8.635, 6.392], [2.226, 2.628, 0.95], [8.522, 2.253, 4.234], [2.458, 0.436, 2.921], [1.048, 3.756, 7.787], [5.552, 5.794, 1.85], [7.069, 7.136, 10.488], [0.055, 6.696, 2.248], [5.74, 6.271, 6.681], [9.239, 0.516, 2.728], [7.125, 0.413, 7.658], [3.541, 5.052, 10.623], [4.777, 1.347, 4.265], [1.19, 0.997, 7.903], [9.959, 6.625, 10.416], [6.442, 7.43, 4.289]], "O": [[0.124, 10.007, 1.09], [4.642, 9.59, 3.355], [4.776, 0.526, 9.166], [1.746, 7.781, 0.44], [0.057, 2.328, 10.108], [9.405, 7.056, 4.5], [1.671, 6.454, 8.67], [5.315, 9.563, 6.139], [6.545, 0.359, 10.771], [2.44, 9.834, 5.174], [4.195, 5.418, 4.69], [3.214, 2.578, 8.945], [6.881, 1.767, 2.243], [2.716, 10.673, 10.377], [8.087, 6.043, 6.458], [7.442, 4.482, 0.2], [2.912, 9.914, 7.772], [8.99, 8.699, 2.42], [10.683, 4.356, 0.759], [4.654, 0.606, 1.494], [10.476, 6.669, 6.832], [8.961, 8.356, 8.709], [0.768, 9.028, 9.355], [9.513, 4.442, 5.152], [0.092, 1.323, 5.05], [6.064, 4.645, 8.86], [4.515, 7.197, 9.107], [3.332, 7.457, 6.273], [7.079, 10.56, 4.091], [1.461, 5.47, 5.318], [3.368, 2.502, 6.396], [4.985, 8.854, 0.171], [0.204, 9.736, 3.709], [6.93, 4.562, 4.25], [6.227, 9.064, 8.676], [2.185, 8.512, 2.83]], "Si": [[5.957, 1.529, 1.001], [7.955, 2.025, 7.581], [7.746, 0.975, 3.382], [1.995, 2.102, 2.585], [6.425, 0.85, 9.17], [8.608, 7.405, 9.884], [2.718, 3.453, 7.588], [5.666, 8.021, 9.799], [10.049, 9.944, 2.42], [10.672, 0.753, 6.579], [6.929, 7.183, 5.885], [3.97, 5.619, 1.283], [10.009, 5.756, 1.08], [4.142, 6.074, 6.259], [6.528, 3.61, 9.988], [7.052, 5.87, 0.974], [6.631, 9.666, 7.197], [4.186, 0.279, 3.138], [9.561, 5.953, 5.673], [10.064, 1.715, 3.662], [0.528, 2.876, 0.774], [8.022, 3.646, 5.011], [3.644, 2.336, 4.819], [1.664, 7.214, 2.041], [1.815, 9.842, 3.713], [0.232, 2.376, 8.46], [9.353, 7.202, 2.893]]}}, "structure_relaxed_by_dft": {"cubic_cell_side_angstrom": 10.805, "positions_angstrom": {"Al": [[3.537, 3.21, 10.621], [1.426, 9.58, 0.085], [6.706, 4.858, 7.253], [2.99, 0.702, 8.657], [3.369, 5.934, 9.033], [5.784, 5.79, 3.749], [3.552, 9.146, 6.294], [1.128, 9.893, 7.867], [6.015, 9.192, 4.31], [2.489, 5.01, 4.026], [9.422, 8.511, 7.014], [4.445, 10.433, 10.755], [1.245, 5.57, 7.069], [0.719, 7.303, 9.788]], "N": [[8.475, 6.041, 1.918], [7.29, 2.313, 9.162], [9.646, 1.82, 7.503], [2.711, 5.903, 2.369], [10.543, 9.867, 6.714], [2.643, 3.168, 3.773], [0.287, 2.343, 2.45], [3.347, 5.009, 7.382], [7.388, 3.304, 6.575], [5.331, 2.822, 0.139], [7.695, 8.611, 6.39], [2.224, 2.625, 0.938], [8.507, 2.242, 4.239], [2.451, 0.437, 2.915], [1.039, 3.754, 7.776], [5.537, 5.775, 1.85], [7.044, 7.123, 10.477], [0.048, 6.69, 2.253], [5.736, 6.261, 6.659], [9.217, 0.516, 2.721], [7.101, 0.419, 7.625], [3.528, 5.047, 10.603], [4.781, 1.352, 4.25], [1.193, 1.0, 7.879], [9.934, 6.603, 10.397], [6.441, 7.411, 4.27]], "O": [[0.108, 9.972, 1.073], [4.633, 9.571, 3.33], [4.765, 0.528, 9.143], [1.742, 7.755, 0.439], [0.038, 2.322, 10.083], [9.398, 7.057, 4.506], [1.667, 6.444, 8.649], [5.306, 9.522, 6.118], [6.522, 0.345, 10.752], [2.432, 9.816, 5.169], [4.178, 5.398, 4.686], [3.203, 2.571, 8.929], [6.87, 1.755, 2.243], [2.709, 10.656, 10.358], [8.085, 6.021, 6.455], [7.45, 4.472, 0.202], [2.918, 9.898, 7.759], [8.945, 8.683, 2.413], [10.67, 4.351, 0.76], [4.635, 0.617, 1.487], [10.459, 6.676, 6.836], [8.955, 8.356, 8.711], [0.771, 9.009, 9.333], [9.505, 4.432, 5.134], [0.109, 1.323, 5.028], [6.065, 4.644, 8.844], [4.503, 7.19, 9.076], [3.315, 7.438, 6.259], [7.069, 10.536, 4.114], [1.418, 5.47, 5.305], [3.365, 2.498, 6.383], [4.959, 8.829, 0.183], [0.194, 9.707, 3.693], [6.915, 4.548, 4.236], [6.219, 9.063, 8.669], [2.188, 8.499, 2.827]], "Si": [[5.945, 1.53, 1.002], [7.939, 2.023, 7.562], [7.731, 0.965, 3.388], [1.991, 2.099, 2.572], [6.414, 0.84, 9.147], [8.585, 7.39, 9.87], [2.705, 3.442, 7.573], [5.65, 8.01, 9.784], [10.014, 9.918, 2.406], [10.659, 0.745, 6.557], [6.927, 7.171, 5.866], [3.957, 5.614, 1.282], [9.988, 5.745, 1.086], [4.137, 6.061, 6.251], [6.53, 3.604, 9.971], [7.039, 5.853, 0.982], [6.623, 9.643, 7.173], [4.176, 0.284, 3.129], [9.567, 5.94, 5.663], [10.046, 1.713, 3.651], [0.525, 2.868, 0.77], [8.008, 3.64, 5.006], [3.642, 2.334, 4.807], [1.658, 7.2, 2.045], [1.804, 9.828, 3.707], [0.226, 2.371, 8.437], [9.322, 7.192, 2.898]]}}, "run_times": ["melt and quench on the learned potential PET-MAD-S 1.6 (with VASP's single points, to correct its pressure), 6 runs (98 to 103 atoms): 5,895 to 10,337 s each on 4 vCPUs (AMD EPYC).", "r²SCAN+rVV10 relaxation in VASP, 6 runs (98 to 103 atoms): 246 to 343 s each on 16 vCPUs (AMD EPYC, Intel Xeon).", "r²SCAN response to a field in VASP, 4 runs (100 to 103 atoms): 500 to 1,128 s each on 16 vCPUs (AMD EPYC, Intel Xeon).", "r²SCAN+rVV10 force constants in VASP, 4 runs (100 to 103 atoms): 442 to 687 s each on 16 vCPUs (AMD EPYC).", "r²SCAN+rVV10 elastic constants in VASP, 6 runs (98 to 103 atoms): 570 to 744 s each on 16 vCPUs (AMD EPYC, Intel Xeon).", "HSE06 levels in VASP, 4 runs (100 to 103 atoms): 86 to 124 s each on 16 vCPUs (AMD EPYC, Intel Xeon).", "r²SCAN optical spectrum in VASP, 4 runs (100 to 103 atoms): 279 to 640 s each on 16 vCPUs (AMD EPYC, Intel Xeon)."]}